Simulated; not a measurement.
{"formula": "NaZnIn(SO4)3", "space_group": "R3c", "property": "electric field gradients and quadrupole couplings", "method": {"name": "r²SCAN", "program": "dft", "known_error": "In our tests on 74 crystals, 83 quadrupole couplings of various elements lay typically 10% from the measured ones, and within 25% four times in five, though small ones can be far off."}, "notes": ["The gradients are for atoms at rest. Vzz is the tensor's principal value of largest size. A coupling is the size of eQVzz/h, for the isotope's tabulated quadrupole moment Q (Stone, IAEA, INDC(NDS)-0833, 2021). A site's number counts its element's sites in the structure's order.", "Spin–orbit coupling is left out, which can move the gradients at and beside In. In our tests it moved some heavy elements' by next to nothing, and Bi's in Bi₂Se₃ by over half.", "The remaining notes are on the crystal's structure and ground state.", "The gap in r²SCAN is typically 20 to 30% too narrow, by our tests."], "values": {"sites": {"Na": {"Vzz_1e21_V_per_m2": -0.85, "asymmetry": 0.0, "isotope": "23Na", "quadrupole_coupling_size_MHz": 2.14, "highest_NQR_line_MHz": 1.07}, "Zn": {"Vzz_1e21_V_per_m2": -0.135, "asymmetry": 0.0, "isotope": "67Zn", "quadrupole_coupling_size_MHz": 0.397, "highest_NQR_line_MHz": 0.119}, "In": {"Vzz_1e21_V_per_m2": 0.47, "asymmetry": 0.0, "Vzz_axis": "along c", "isotope": "115In", "quadrupole_coupling_size_MHz": 8.78, "highest_NQR_line_MHz": 1.46}, "S": {"Vzz_1e21_V_per_m2": -1.72, "asymmetry": 0.43, "isotope": "33S", "quadrupole_coupling_size_MHz": 2.88, "highest_NQR_line_MHz": 1.48}, "O1": {"Vzz_1e21_V_per_m2": 14.8, "asymmetry": 0.31, "isotope": "17O", "quadrupole_coupling_size_MHz": 9.15, "highest_NQR_line_MHz": 2.69}, "O2": {"Vzz_1e21_V_per_m2": 14.7, "asymmetry": 0.13, "isotope": "17O", "quadrupole_coupling_size_MHz": 9.11, "highest_NQR_line_MHz": 2.73}, "O3": {"Vzz_1e21_V_per_m2": 15.3, "asymmetry": 0.17, "isotope": "17O", "quadrupole_coupling_size_MHz": 9.48, "highest_NQR_line_MHz": 2.83}, "O4": {"Vzz_1e21_V_per_m2": 14.1, "asymmetry": 0.2, "isotope": "17O", "quadrupole_coupling_size_MHz": 8.74, "highest_NQR_line_MHz": 2.6}}}, "structure": {"cell": {"a": 8.679, "c": 22.238}, "sites": [["Na", "6a", 0, 0, -0.0008], ["Zn", "6a", 0, 0, 0.1445], ["In", "6a", 0, 0, 0.3487], ["S", "18b", 0.0038, 0.301, 0.2461], ["O", "18b", -0.0042, 0.182, 0.9133], ["O", "18b", -0.0033, 0.2007, 0.1926], ["O", "18b", 0.1332, 0.4474, 0.969], ["O", "18b", 0.1726, 0.4704, 0.2474]], "relaxed_in": "r²SCAN", "starting_structure": "a calculated one from the Materials Project"}, "ground_state": {"method": "r²SCAN", "program": "dft", "energy_above_hull_meV_per_atom": 8, "magnetic_order": "none"}, "notes_on_the_results": {"notes": ["By Löwdin's projections, In's p orbital along the axis of Vzz holds 0.37 electrons, and the two across it 0.37 each on average. These counts move charge from anions to cations, so they compare only between sites with like neighbours, and to about 0.03 electron. In our tests an imbalance of under 0.2 electron followed the gradient poorly."]}, "run_times": {"this_property": ["r²SCAN single point with electric field gradients (36 atoms, 108 k-points): 19 s on 16 vCPUs (Intel Xeon).", "r²SCAN single point (36 atoms, 108 k-points): 22 s on 16 vCPUs (Intel Xeon).", "Together these used 11 vCPU-minutes."]}}